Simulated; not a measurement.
{"formula": "FrCdCmSe3", "space_group": "Cmcm", "property": "relaxed structure and formation energy", "method": {"name": "r²SCAN+rVV10", "program": "dft", "known_error": "On compounds of Pa to Cm in our tests, with or without rVV10, it missed over 50 measured formation enthalpies by 0.07 to 0.08 eV per atom and 147 volumes by 2.2% on average."}, "notes": ["DFT took every step of the relaxation. No distortion of lower symmetry was looked for, except any that an order of spins or orbitals brings, so the crystal may be unstable against one.", "The values with spin–orbit coupling rest on a further run, with no atom moved and the spins started along c. All the others leave it out. With Pa to Cm we haven't tested the coupling's effect on the formation energy against measurement, and it can differ much between functionals and between programs.", "The hull is built from a list of measured and predicted phases of these elements, in the same method. Most of those were relaxed by a learned potential and then loosely by DFT, which in a few left the potential's cell as it was.", "The density takes Cm's mass number as 247.", "A label such as Se1 counts that element's sites, in the structure's order.", "Our list of phases has no other structure of this formula, so none was compared.", "Nearly all the compounds of Cm and Fr from which the hull is built are copies of like elements' compounds, so a missing competing phase is likelier than usual.", "Francium and curium have no stable isotopes, so this crystal is radioactive.", "Its gap is called direct or indirect in the zone of the magnetic cell, which is twice as large as the crystal's primitive cell and folds its bands.", "The gap in r²SCAN+rVV10 is typically 20 to 30% too narrow, by our tests.", "With spin–orbit coupling a gap in r²SCAN+rVV10 is usually too narrow, so it needn't be nearer the real one than the gap without.", "r²SCAN+rVV10 can choose the wrong magnetic order, or give one to a crystal that really has none."], "caution": "Some of these results are doubtful; see the notes after them.", "structure": {"cell": {"a": 4.318, "b": 16.114, "c": 11.257}, "sites": [["Fr", "4c", 0, 0.2578, 0.25], ["Cd", "4c", 0, 0.542, 0.25], ["Cm", "4a", 0, 0, 0], ["Se", "4c", 0, 0.9424, 0.25], ["Se", "8f", 0, 0.3798, 0.5476]], "relaxed_in": "r²SCAN+rVV10", "before_relaxation": {"source": "a guess, made by putting other elements into another crystal's structure, with its cell estimated from like compounds, by learned potentials and a fit to DFT's volumes", "space_group": "Cmcm", "cell": {"a": 4.389, "b": 16.279, "c": 11.431}, "sites": [["Fr", "4c", 0, 0.2569, 0.25], ["Cd", "4c", 0, 0.5404, 0.25], ["Cm", "4a", 0, 0, 0], ["Se", "4c", 0, 0.9404, 0.25], ["Se", "8f", 0, 0.3809, 0.549]]}}, "values": {"formation_energy_eV_per_atom": -1.529, "energy_above_hull_meV_per_atom": 0, "band_gap_eV": 2.43, "gap_is_direct": true, "least_direct_gap_eV": 2.43, "density_g_per_cm3": 6.95, "volume_Å3_per_atom": 32.64, "magnetic_order": "antiferromagnetic", "kind_of_order_is_decided_in_this_method": true, "net_moment_μB_per_formula_unit": 0.0, "formation_energy_with_spin_orbit_eV_per_atom": -1.518, "band_gap_with_spin_orbit_eV": 2.23, "dimensions_of_bonding": 3, "is_polar": false, "nearest_neighbours_Å": {"Cd–Se": 2.6, "Cm–Se": 2.95, "Fr–Se": 3.67}, "neighbours": {"Fr": "8 Se (2 at 3.67, 4 at 3.84 and 2 at 3.88 Å)", "Cd": "4 Se (2 at 2.60 and 2 at 2.69 Å) [CdSe₄ tetrahedron, angles 107 to 122°]", "Cm": "6 Se (4 at 2.95 and 2 at 2.96 Å) [CmSe₆ octahedron, angles 86 to 94°]", "Se1": "2 Cd at 2.69 Å (107° apart), 2 Cm at 2.96 Å and 2 Fr at 3.67 Å", "Se2": "1 Cd at 2.60 Å, 2 Cm at 2.95 Å and 3 Fr (2 at 3.84 and 1 at 3.88 Å)"}, "shortest_distances_of_other_pairs_Å": {"Cd–Cm": 3.61}, "lowest_mixture_of_other_formulas": [{"formula": "Fr2Cd3Se4", "space_group": "Ibam", "share_of_atoms": 0.5, "formation_energy_eV_per_atom": -1.028, "structure_is_by_analogy": true}, {"formula": "Cm2Se3", "space_group": "Pnma", "share_of_atoms": 0.278, "formation_energy_eV_per_atom": -2.073, "structure_is_by_analogy": true}, {"formula": "FrCmSe2", "space_group": "P6_3/mmc", "share_of_atoms": 0.222, "formation_energy_eV_per_atom": -1.897, "structure_is_by_analogy": true}], "energy_above_that_mixture_meV_per_atom": -18}, "notes_on_the_results": {"notes": ["Through its 4 Se, Cd shares edges with 4 Cm, and corners with 2 Cd (Cd–Se–Cd 107°). Through its 6 Se, Cm shares edges with 4 Cd and 2 Cm, and corners with 2 Cm (Cm–Se–Cm 143°). That count leaves out Fr.", "The formation energy is relative to bcc Fr (a calculated form, as the solid has never been made), hcp Cd, antiferromagnetic distorted double hcp Cm and trigonal Se.", "The relaxed crystal is itself among the listed phases, one built by analogy with a form of CsSmCdSe₃.", "Its band edges weren't searched for again with spin–orbit coupling, so its gap with that may be too wide."]}, "run_times": {"relaxation_and_ground_state": ["r²SCAN+rVV10 single point, 7 runs (spin-polarised): from 1.9 min (12 atoms, 24 k-points, light settings) to 6.2 min (24 atoms, 12 k-points, light settings) on 4 vCPUs (Intel Xeon), summing to 23 min.", "r²SCAN+rVV10 single point, 8 runs (spin-polarised): from 36 s (24 atoms, 12 k-points, light settings) to 3.6 min (24 atoms, 72 k-points) on 16 vCPUs (Intel Xeon), summing to 11 min.", "r²SCAN+rVV10 relaxation (12 atoms, 24 k-points, spin-polarised, 6 steps): 2.3 min on 16 vCPUs (AMD EPYC).", "r²SCAN+rVV10 single point with band energies, 3 runs (24 atoms, spin-polarised): from 2.9 min (8 k-points, bands at 10 k-points) to 5.0 min (72 k-points, bands at 62 k-points) on 16 vCPUs (Intel Xeon), summing to 11 min.", "r²SCAN+rVV10+SOC single point with band energies (24 atoms, 8 k-points, bands at 10 k-points): 18 min on 16 vCPUs (Intel Xeon).", "Together these used 13 vCPU-hours."]}}